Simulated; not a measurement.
{"formula": "Ba3Ga2Bi4", "space_group": "C2/c", "property": "electric field gradients and quadrupole couplings", "method": {"name": "r²SCAN+rVV10", "program": "dft", "known_error": "In our tests on 74 crystals, 83 quadrupole couplings of various elements lay typically 10% from the measured ones, and within 25% four times in five, though small ones can be far off."}, "notes": ["The gradients are for atoms at rest. Vzz is the tensor's principal value of largest size. A coupling is the size of eQVzz/h, for the isotope's tabulated quadrupole moment Q (Stone, IAEA, INDC(NDS)-0833, 2021, and for Bi arXiv:2503.19488). A site's number counts its element's sites in the structure's order. The gradients are calculated with harder PAW data than usual, which can change the gradients at elements other than Bi by about a tenth.", "Spin–orbit coupling is left out, which can move the gradients at and beside Bi. In our tests it moved some heavy elements' by next to nothing, and Bi's in Bi₂Se₃ by over half.", "The remaining notes are on the crystal's structure and ground state.", "Without spin–orbit coupling, the gap in r²SCAN+rVV10 of a compound of Pb, Bi or Po can be far wider than the real one, as it is in PbTe and Bi₂Te₃.", "With spin–orbit coupling a gap in r²SCAN+rVV10 is usually too narrow, so it needn't be nearer the real one than the gap without."], "caution": "Some of these results are doubtful; see the notes after them.", "structure": {"cell": {"a": 15.194, "b": 11.827, "c": 7.552, "beta": 89.24}, "sites": [["Ba", "4e", 0, 0.1032, 0.25], ["Ba", "8f", 0.125, 0.3783, 0.5265], ["Ga", "8f", 0.2043, 0.1162, 0.9277], ["Bi", "8f", 0.119, 0.3222, 0.0196], ["Bi", "8f", 0.1545, 0.0881, 0.5809]], "relaxed_in": "r²SCAN+rVV10", "starting_structure": "a guess, made by putting other elements into a known structure and scaling its cell"}, "values": {"sites": {"Ba1": {"Vzz_1e21_V_per_m2": -2.47, "asymmetry": 0.89, "isotope": "137Ba", "quadrupole_coupling_size_MHz": 14.1, "highest_NQR_line_MHz": 7.9}, "Ba2": {"Vzz_1e21_V_per_m2": -2.81, "asymmetry": 0.8, "isotope": "137Ba", "quadrupole_coupling_size_MHz": 16.0, "highest_NQR_line_MHz": 8.84}, "Ga": {"Vzz_1e21_V_per_m2": 1.51, "asymmetry": 0.57, "isotope": "69Ga", "quadrupole_coupling_size_MHz": 6.23, "highest_NQR_line_MHz": 3.28}, "Bi1": {"Vzz_1e21_V_per_m2": -47.6, "asymmetry": 0.19, "Vzz_axis": "at 86° to its shortest bond (to Ga)", "isotope": "209Bi", "quadrupole_coupling_size_MHz": 485, "highest_NQR_line_MHz": 80.7}, "Bi2": {"Vzz_1e21_V_per_m2": -55.7, "asymmetry": 0.84, "Vzz_axis": "at 90° to its shortest bond (to Ga)", "isotope": "209Bi", "quadrupole_coupling_size_MHz": 569, "highest_NQR_line_MHz": 89.1}}}, "ground_state": {"method": "r²SCAN+rVV10", "program": "dft", "energy_above_hull_meV_per_atom": 78, "magnetic_order": "none"}, "notes_on_the_results": {"notes": ["By Löwdin's projections, Bi1's p orbital along the axis of Vzz holds 1.41 electrons, and the two across it 1.14 each on average; Bi2's p orbital along the axis of Vzz holds 1.39 electrons, and the two across it 1.11 each on average. These counts move charge from anions to cations, so they compare only between sites with like neighbours, and to about 0.03 electron. In our tests such counts followed large changes of a gradient, but not always those of about 10%.", "Where the asymmetry is near 1, Vzz's sign and axis say little.", "The remaining notes are on the crystal's structure and ground state.", "Started from a learned potential's guess instead, DFT relaxes the crystal into another form, with space group C2/c and 37.71 Å³ per atom, which is 3 meV per atom lower.", "Spin–orbit coupling takes the ground state's density of states at the Fermi level from 0.00 to 0.04 per eV per atom."]}, "run_times": {"this_property": ["r²SCAN+rVV10 single point with electric field gradients (18 atoms, 72 k-points, 800 eV cutoff): 45 s on 16 vCPUs (AMD EPYC).", "r²SCAN+rVV10 single point (18 atoms, 72 k-points): 22 s on 16 vCPUs (AMD EPYC).", "Together these used 18 vCPU-minutes."]}}